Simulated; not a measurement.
{"formula": "NiFe2O4", "space_group": "Imma", "property": "the optical frequencies, with the atoms that move in each", "method": {"name": "lattice dynamics at Γ, starting from the crystal as relaxed in HSEsol", "program": "our DFT code", "run_in": "HSEsol", "as_run": ["Our DFT code calculated the vibrations at Γ by perturbation theory in HSEsol, for the relaxed crystal, in its magnetic order. The force constants come from a coarser k-mesh than usual, on which soft polar vibrations come out too soft."], "in_general": "The harmonic frequencies at the zone centre of the primitive cell are calculated in the ground state's own method and magnetic order, for a metal or an insulator. They leave out the longitudinal shift, anharmonicity and the rest of the zone, so they can't show that a crystal is stable. Against 15 or more crystals' measurements, r²SCAN's and HSE06's highest frequency was typically 2 or 3% off, more if soft. Our DFT code gives the force constants, or VASP the forces on displaced atoms, from which our own scripts take them. The scripts impose the crystal's symmetry and the acoustic sum rule, and find the modes.", "caveats": ["The real crystal is a cubic inverse spinel, with Ni and Fe mixed on the octahedral sites. This is an ordered model of it, in Imma, whose a and b axes lie at 45° to the cube's."]}, "notes": ["Our DFT code calculated the vibrations at Γ by perturbation theory in HSEsol, for the relaxed crystal, in its magnetic order. The force constants come from a coarser k-mesh than usual, on which soft polar vibrations come out too soft."], "structure": {"cell": {"a": 5.859, "b": 5.839, "c": 8.223}, "sites": [["Ni", "4a", 0, 0, 0], ["Fe", "4c", 0.25, 0.25, 0.25], ["Fe", "4e", 0, 0.25, 0.6213], ["O", "8h", 0, 0.0144, 0.2484], ["O", "8i", 0.241, 0.25, 0.0092]], "relaxed_in": "HSEsol", "starting_structure": "a calculated one from the Materials Project"}, "values": {"lowest_optical_vibration_at_Γ_in_cm⁻¹": 149, "highest_vibration_at_Γ_without_the_longitudinal_shift_in_cm⁻¹": 731}, "notes_on_the_results": {"notes": ["Optical vibrations at Γ in cm⁻¹, each with the element that has the largest share of its kinetic energy: 149 (74% Fe), 152 (67% Fe), 164 (66% Ni), 169 (90% Fe), 185 (52% Ni), 204 (52% Fe), 215 (77% Fe), 220 (78% Fe), 220 (70% Ni), 227 (79% Fe), 232 (58% Ni), 325 (99% O), 335 (100% O), 337 (50% O), 342 (99% O), 344 (100% O), 351 (98% O), 354 (54% Ni), 356 (44% Fe), 358 (70% Fe), 379 (53% O), 381 (70% O), 386 (79% Fe), 393 (88% O), 408 (83% O), 415 (79% O), 485 (90% O), 485 (99% O), 491 (98% O), 498 (89% O), 506 (86% O), 560 (85% O), 575 (86% O), 585 (90% O), 589 (86% O), 601 (91% O), 626 (92% O), 707 (98% O), 731 (100% O). In a polar crystal these are the transverse frequencies.", "Each element's frequency in cm⁻¹, if one of its atoms moved in every primitive cell, all in step, with the other atoms held, as a root mean square over sites and directions: Ni 258, Fe 290 and O 472. The root mean square of all the frequencies at Γ, with the three acoustic ones as zero, is 401 cm⁻¹."]}, "run_times": {"this_calculation": ["Our DFT code, HSEsol DFPT Γ-point phonons with their ground state (14 atoms, 3×3×3 k-mesh, spin-polarised): 30 min on 16 vCPUs (AMD EPYC)."]}}